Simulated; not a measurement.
{"formula": "KDyS2", "space_group": "R-3m", "property": "large polarons", "method": {"name": "r²SCAN+rVV10, by Fröhlich's model and Feynman's solution of it, from the band masses, the Born charges and the vibrations at Γ, with the response to a field in r²SCAN", "program": "our DFT code", "known_error": "In our tests on six simple semiconductors and halides, the electrons' coupling lay within 20% of the value that follows from measurements in five (listed by Devreese, arXiv:cond-mat/0004497) and was half of it in CuCl (whose measured phonon we took from memory), and holes, edges of d or f bands and compounds of Pb, Bi or Po weren't tested; none of those tests used our PAW files with 4f in the core."}, "notes": ["With 4f held in the core, the band edges are those of the other electrons, and the real crystal may have a 4f level between them.", "Masses are in electron masses, at the polar phonons' energy from each band edge, and α is the Fröhlich coupling. The model leaves out short-range forces, which can trap a carrier whatever its α.", "Here k is in the reciprocal vectors of the cell that is given.", "The remaining notes are on the crystal's structure and ground state.", "Dy is calculated as trivalent, with its 4f electrons held in the core, so their moment and levels are left out. Its PAW file is pslibrary's, regenerated with an added f projector that was set by agreement with VASP.", "The gap in r²SCAN+rVV10 is usually too narrow, but the 4f levels that are left out, above all Pr's and Tb's, can really lie inside a wide gap, and make the real one narrower still."], "caution": "The crystal's structure or ground state is in some doubt; see the notes after the results.", "structure": {"cell": {"a": 4.016, "c": 21.791}, "sites": [["K", "3a", 0, 0, 0], ["Dy", "3b", 0, 0, 0.5], ["S", "6c", 0, 0, 0.2347]], "relaxed_in": "r²SCAN+rVV10", "starting_structure": "a measured one from the Crystallography Open Database"}, "values": {"electron_frohlich_coupling": 1.93, "electron_polaron_binding_meV": 71, "electron_polaron_mass_m_e": 0.81, "hole_frohlich_coupling": 2.24, "hole_polaron_binding_meV": 83, "hole_polaron_mass_m_e": 1.3, "mean_longitudinal_polar_phonon_meV": 36}, "ground_state": {"method": "r²SCAN+rVV10", "program": "our DFT code", "energy_above_hull_meV_per_atom": 0, "magnetic_order_without_4f_moments": "none"}, "notes_on_the_results": {"notes": ["ε∞ is 4.52 and ε₀ is 11.0, and 1/ε∞ − 1/ε₀, as a mean over directions, is 0.129. The longitudinal polar modes that screen most lie at about 37 meV.", "Electrons, at the zone-boundary point k = (0, 0.5, 1): the conductivity mass is 0.53, and α uses ⟨√m⟩² = 0.59. Summed over the polar modes, α is 1.93, and with a mean phonon of 36 meV the length √(ħ/2mω) is 13.3 Å. The polaron is bound by 71.5 meV, and its mass is 0.81. With the band's anisotropy, the coupling is taken to add to the polaron's mass as α = 2.20 would in a round band. By direction and band, the masses run from about 0.32 to 1.7 or more, so one mass stands for them only roughly.", "Holes, at Γ: the conductivity mass is 0.77, and α uses ⟨√m⟩² = 0.81, over 2 bands. Summed over the polar modes, α is 2.24, and with a mean phonon of 36 meV the length √(ħ/2mω) is 11.5 Å. The polaron is bound by 83.4 meV, and its mass is 1.3. With the band's anisotropy, the coupling is taken to add to the polaron's mass as α = 2.60 would in a round band. The bands' mixing, which is left out, would make the polaron heavier. By direction and band, the masses run from about 0.26 to 2.5 or more, so one mass stands for them only roughly.", "The remaining notes are on the crystal's structure and ground state.", "Learned potentials relaxed some other structures of this formula and put them higher, and DFT didn't calculate them, so one may still be lower."]}, "run_times": {"this_property": ["Our DFT code, r²SCAN+rVV10 finite-difference Γ-point phonons with their ground state (4 atoms, 108 k-points): 3.5 min on 4 vCPUs (AMD EPYC).", "Our DFT code, r²SCAN DFPT permittivity and Born charges with their ground state (4 atoms, 108 k-points, 256-point k-mesh for the field's response in a reduced basis, 400-point k-mesh for the sum of the electric susceptibility): 89 s on 4 vCPUs (AMD EPYC).", "Our DFT code, r²SCAN+rVV10 single point with band energies, 2 runs (4 atoms, 108 k-points): 12 s (bands at 98 k-points) and 12 s (bands at 56 k-points) on 4 vCPUs (AMD EPYC).", "Together these used 21 vCPU-minutes."]}}